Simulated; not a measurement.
{"formula": "Sr3TiVO7", "space_group": "I4mm", "property": "refractive index and optical absorption", "method": {"name": "r²SCAN+U by independent particles, moved to HSE06's gap, without excitons, local fields, phonons or spin–orbit coupling", "program": "dft", "known_error": "We have no test on magnets, and in our tests on 54 other crystals with direct gaps over 1.2 eV, it missed the refractive index measured below the gap by 3% on average."}, "notes": ["HSE06 can hold up moments and open a false gap in a compound that is really a metal, as many with one d electron or a mixed valence are.", "The onsets share the error of HSE06's gap. In our tests on seven magnetic oxides of Ti or V, HSE06's gap was 0.9 to 2.2 eV wider than the measured one.", "The remaining notes are on the crystal's structure and ground state.", "r²SCAN+U can choose the wrong magnetic order, or give one to a crystal that really has none.", "A U can give moments to a compound with one d electron that really has none, as it does the metal SrVO₃, and VO₂, whose ions really pair."], "caution": "Some of these results are doubtful; see the notes after them.", "values": {"refractive_index_at_long_wavelengths": 2.11, "electronic_permittivity": 4.43, "refractive_index_at_589_nm": 2.17, "refractive_index_at_589_nm_by_polarisation": {"across c": 2.14, "along c": 2.23}, "birefringence_at_long_wavelengths": 0.076, "birefringence_at_589_nm": 0.086, "abbe_number": null, "onset_of_direct_absorption_at_1_per_μm_eV": 4.24, "onset_above_band_gap_eV": 2.22, "onset_of_direct_absorption_at_10_per_μm_eV": 4.45, "direct_absorption_at_589_nm_per_μm": 0, "efficiency_of_an_ideal_solar_cell_0.5_μm_thick_by_direct_absorption_percent": 0.6}, "structure": {"cell": {"a": 3.911, "c": 20.034}, "sites": [["Sr", "2a", 0, 0, 0], ["Sr", "2a", 0, 0, 0.1766], ["Sr", "2a", 0, 0, 0.365], ["Ti", "2a", 0, 0, 0.7778], ["V", "2a", 0, 0, 0.5828], ["O", "2a", 0, 0, 0.4893], ["O", "2a", 0, 0, 0.6779], ["O", "2a", 0, 0, 0.8747], ["O", "4b", 0, 0.5, 0.0844], ["O", "4b", 0, 0.5, 0.276]], "relaxed_in": "r²SCAN+U (U = 1.4 eV on Ti and 1 eV on V)", "starting_structure": "a calculated one, made by putting other elements into a structure from the Materials Project or the Crystallography Open Database and relaxing it with the learned potential PET-OMat"}, "ground_state": {"method": "r²SCAN+U", "program": "dft", "energy_above_hull_meV_per_atom": 4, "magnetic_order": "antiferromagnetic", "kind_of_order_is_decided_in_this_method": false}, "notes_on_the_results": {"notes": ["Every transition is moved up by 1.53 eV, which makes the least direct gap 2.37 eV, as in HSE06. The band gap in HSE06 is 2.02 eV, and without phonons nothing is absorbed between the two.", "The transition across r²SCAN+U's least direct gap is forbidden or nearly so: its Kane energy 2|p|²/m is under 0.01 eV. The first transition at that point whose mean Kane energy is 1 eV or more lies 2.46 eV higher.", "Direct absorption that is under 1 per μm, but can still matter in a thick piece, begins at the least direct gap of 2.37 eV.", "The polarisations' onsets lie close together: their spread, from where one reaches 1 per μm to where all do, is 0.02 eV.", "Up to 9 eV, the mean ε₂, smoothed, has peaks of 4.8 at 4.8 eV and 6.4 at 6.6 eV.", "The mean index rises by 0.0515 from 656 to 486 nm, for an Abbe number of 22.8, which doesn't count, since the crystal absorbs at or near those wavelengths.", "Sunlight (AM1.5G) offers 14.2 mA/cm² above the band gap of 2.02 eV, of which a film 500 nm thick on a mirror, with no reflection at its front, absorbs 0.4 by direct transitions. With only the radiative loss of a perfect absorber with that gap, a film's efficiency would be 0.6%. With so indirect a gap a real film also absorbs with a phonon's help, as silicon does, and could be far more efficient. That is as uncertain as the absorption near the edge.", "The shift exceeds the gap that it corrects, so the strength of the absorption near the edge is uncertain. Where that absorption is strong, the index is uncertain too, even at long wavelengths. In a magnet one shift for all transitions is crude, and those within an ion's own shell, which colour many such crystals, are missing.", "The remaining notes are on the crystal's structure and ground state.", "The magnetic order is undecided, since a last start reached a state below the one that is given, and no other orders were tried there.", "Relaxed from bonds that are long and short in turn from ion to ion, which the starting structure's symmetry forbids, the crystal reaches a state with parallel spins that lies 23 meV per V below the state that is given, with a gap of about 0.6 eV. That shifts atoms by up to 0.06 Å, and the gain includes any tilts or other moves that come with it. So it would distort, and the values are the undistorted crystal's."]}, "run_times": {"this_property": ["HSE06 single point with band energies (24 atoms, 20 k-points, bands at 4 k-points, spin-polarised): 74 s on 16 vCPUs (AMD EPYC).", "r²SCAN+U single point with independent-particle optics, 2 runs (24 atoms, 128 k-points, spin-polarised): 84 s (1 k-point for the optics, 81 empty bands) and 29 min (118 empty bands) on 16 vCPUs (AMD EPYC).", "Together these used 8.5 vCPU-hours."]}}